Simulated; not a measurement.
{"series": "Permittivity and gap: Ruddlesden–Popper Sr₄Ti₃O₁₀ with n times 1 La for Sr and 1 Sc for Ti, in the lowest arrangement found, stress-free", "what_changes": "the share", "about": "These values are gathered from the members' own records, and the series may have further members that aren't given here. A pair of members is compared in the methods that have both. The methods disagree on it if two put it in opposite orders, each by more than any stated margin, and it's otherwise too close to tell if one is within that margin. Signs are counted likewise. A percentage is null where the mean size is within the margin. Agreement between methods doesn't show that they're right.", "quantities": [{"quantity": "1000 over the mean static permittivity", "methods_and_checks": [{"for": ["n = 0"], "about": "DFT in VASP at 0 K, in small ordered cells, from structures that the learned potential PET-MAD proposed. Each functional has its own relaxations. A ferroelectric cell's permittivity is that of one frozen domain. So a dopant or strain that makes it more polar can lower it here, and yet raise it at room temperature, by bringing the Curie point nearer. No such permittivity has a check against measurements. Of the checks against measurements that bear on such cells, r²SCAN+rVV10 passed 2 and missed 2, as the members' records say."}, {"for": ["n = 1 in 2 formula units, Sr₇LaTi₅ScO₂₀", "n = 2 in 2 formula units, Sr₆La₂Ti₄Sc₂O₂₀"], "about": "DFT in VASP at 0 K, in small ordered cells, from structures that the learned potential PET-MAD proposed. Each functional has its own relaxations. A ferroelectric cell's permittivity is that of one frozen domain. So a dopant or strain that makes it more polar can lower it here, and yet raise it at room temperature, by bringing the Curie point nearer. No such permittivity has a check against measurements. Of the checks against measurements that bear on such cells, r²SCAN+rVV10 passed 2 and missed 3, as the members' records say. It missed the check of changes with doping and alloying. A doped cell is one arrangement in one shape of cell, either of which can decide the sign of a change."}], "members": [{"member": "n = 0", "note": "Its own record lists a doubt.", "r²SCAN+rVV10": 5.4, "PBEsol": 2.0, "LDA": 6.7}, {"member": "n = 1 in 2 formula units, Sr₇LaTi₅ScO₂₀", "note": "As the cell repeats, its added La and Sc atoms form endless rows of sites under 4 Å apart. By formal charges, its ions' shifts give a polarisation in µC/cm² of 4.6 in r²SCAN+rVV10, 5.3 in PBEsol and 4.7 in the LDA. Its own record lists a doubt.", "r²SCAN+rVV10": 11.1, "PBEsol": 11.8, "LDA": 14.0}, {"member": "n = 2 in 2 formula units, Sr₆La₂Ti₄Sc₂O₂₀", "note": "As the cell repeats, its added La and Sc atoms form endless sheets of sites under 4 Å apart. By formal charges, its ions' shifts give a polarisation in µC/cm² of 1 in r²SCAN+rVV10, 1.6 in PBEsol and 0.5 in the LDA. Its own record lists a doubt.", "r²SCAN+rVV10": 14.9, "PBEsol": 15.6, "LDA": 17.0}], "agreement": {"margin": 0.4, "all methods": {"on_each_member's_sign": {"agree": 3, "disagree": 0}, "on_each_pair's_order": {"agree": 3, "disagree": 0}}, "PBEsol against r²SCAN+rVV10": {"on_each_member's_sign": {"agree": 3, "disagree": 0}, "on_each_pair's_order": {"agree": 3, "disagree": 0}, "mean_difference": -0.667, "mean_absolute_difference_as_percent_of_the_mean_size": 15.3, "mean_absolute_difference_in_changes_between_members_as_percent_of_their_mean_size": 43.2}, "LDA against r²SCAN+rVV10": {"on_each_member's_sign": {"agree": 3, "disagree": 0}, "on_each_pair's_order": {"agree": 3, "disagree": 0}, "mean_difference": 2.1, "mean_absolute_difference_as_percent_of_the_mean_size": 20.1, "mean_absolute_difference_in_changes_between_members_as_percent_of_their_mean_size": 16.8}}}, {"quantity": "the permittivity between fields of ±1 MV/cm along the most polarisable axis", "methods_and_checks": [{"for": ["n = 0"], "about": "DFT in VASP at 0 K, in small ordered cells, from structures that the learned potential PET-MAD proposed. Each functional has its own relaxations. Of the checks against measurements that bear on such cells, r²SCAN+rVV10 passed none and missed 1, as the members' records say."}, {"for": ["n = 1 in 2 formula units, Sr₇LaTi₅ScO₂₀", "n = 2 in 2 formula units, Sr₆La₂Ti₄Sc₂O₂₀"], "about": "DFT in VASP at 0 K, in small ordered cells, from structures that the learned potential PET-MAD proposed. Each functional has its own relaxations. Of the checks against measurements that bear on such cells, r²SCAN+rVV10 passed none and missed 1, as the members' records say. A doped cell is one arrangement in one shape of cell, either of which can decide the sign of a change."}], "members": [{"member": "n = 0", "note": "Its own record lists a doubt.", "r²SCAN+rVV10": 147.0, "PBEsol": 172.0, "LDA": 135.0}, {"member": "n = 1 in 2 formula units, Sr₇LaTi₅ScO₂₀", "note": "As the cell repeats, its added La and Sc atoms form endless rows of sites under 4 Å apart. Its own record lists a doubt.", "r²SCAN+rVV10": 109.0, "PBEsol": 121.0, "LDA": 93.1}, {"member": "n = 2 in 2 formula units, Sr₆La₂Ti₄Sc₂O₂₀", "note": "As the cell repeats, its added La and Sc atoms form endless sheets of sites under 4 Å apart. Its own record lists a doubt.", "r²SCAN+rVV10": 78.4, "PBEsol": 87.2, "LDA": 71.4}], "agreement": {"margin": 4.0, "all methods": {"on_each_member's_sign": {"agree": 3, "disagree": 0}, "on_each_pair's_order": {"agree": 3, "disagree": 0}}, "PBEsol against r²SCAN+rVV10": {"on_each_member's_sign": {"agree": 3, "disagree": 0}, "on_each_pair's_order": {"agree": 3, "disagree": 0}, "mean_difference": 15.3, "mean_absolute_difference_as_percent_of_the_mean_size": 13.7, "mean_absolute_difference_in_changes_between_members_as_percent_of_their_mean_size": 23.6}, "LDA against r²SCAN+rVV10": {"on_each_member's_sign": {"agree": 3, "disagree": 0}, "on_each_pair's_order": {"agree": 3, "disagree": 0}, "mean_difference": -11.6, "mean_absolute_difference_as_percent_of_the_mean_size": 10.4, "mean_absolute_difference_in_changes_between_members_as_percent_of_their_mean_size": 13.0}}}, {"quantity": "the gap, in eV", "methods_and_checks": [{"for": ["n = 0"], "about": "DFT in VASP at 0 K, in small ordered cells, from structures that the learned potential PET-MAD proposed. Each functional has its own relaxations, but for the hybrids and any G₀W₀, which are on the r²SCAN+rVV10 structures. Of the checks against measurements that bear on such cells, HSE06 passed 1 and missed none, as the members' records say."}, {"for": ["n = 1 in 2 formula units, Sr₇LaTi₅ScO₂₀", "n = 2 in 2 formula units, Sr₆La₂Ti₄Sc₂O₂₀"], "about": "DFT in VASP at 0 K, in small ordered cells, from structures that the learned potential PET-MAD proposed. Each functional has its own relaxations, but for the hybrids and any G₀W₀, which are on the r²SCAN+rVV10 structures. Of the checks against measurements that bear on such cells, HSE06 passed 1 and missed none, as the members' records say. A doped cell is one arrangement in one shape of cell, either of which can decide the sign of a change."}], "members": [{"member": "n = 0", "note": "Its own record lists a doubt.", "r²SCAN+rVV10": 2.27, "PBEsol": 1.87, "LDA": 1.88, "HSE06": 3.4, "dielectric-dependent hybrid": 3.45}, {"member": "n = 1 in 2 formula units, Sr₇LaTi₅ScO₂₀", "note": "As the cell repeats, its added La and Sc atoms form endless rows of sites under 4 Å apart. Its own record lists a doubt.", "r²SCAN+rVV10": 2.36, "PBEsol": 2.03, "LDA": 1.9, "HSE06": 3.49, "dielectric-dependent hybrid": 3.63}, {"member": "n = 2 in 2 formula units, Sr₆La₂Ti₄Sc₂O₂₀", "note": "As the cell repeats, its added La and Sc atoms form endless sheets of sites under 4 Å apart. Its own record lists a doubt.", "r²SCAN+rVV10": 2.47, "PBEsol": 2.07, "LDA": 1.98, "HSE06": 3.62, "dielectric-dependent hybrid": 3.8}], "agreement": {"margin": 0.02, "all methods": {"on_each_member's_sign": {"agree": 3, "disagree": 0}, "on_each_pair's_order": {"agree": 2, "disagree": 0, "too_close_to_tell": 1}}, "PBEsol against r²SCAN+rVV10": {"on_each_member's_sign": {"agree": 3, "disagree": 0}, "on_each_pair's_order": {"agree": 3, "disagree": 0}, "mean_difference": -0.377, "mean_absolute_difference_as_percent_of_the_mean_size": 15.9, "mean_absolute_difference_in_changes_between_members_as_percent_of_their_mean_size": 35.0}, "LDA against r²SCAN+rVV10": {"on_each_member's_sign": {"agree": 3, "disagree": 0}, "on_each_pair's_order": {"agree": 2, "disagree": 0, "too_close_to_tell": 1}, "mean_difference": -0.447, "mean_absolute_difference_as_percent_of_the_mean_size": 18.9, "mean_absolute_difference_in_changes_between_members_as_percent_of_their_mean_size": 50.0}, "HSE06 against r²SCAN+rVV10": {"on_each_member's_sign": {"agree": 3, "disagree": 0}, "on_each_pair's_order": {"agree": 3, "disagree": 0}, "mean_difference": 1.14, "mean_absolute_difference_as_percent_of_the_mean_size": 48.0, "mean_absolute_difference_in_changes_between_members_as_percent_of_their_mean_size": 10.0}, "dielectric-dependent hybrid against r²SCAN+rVV10": {"on_each_member's_sign": {"agree": 3, "disagree": 0}, "on_each_pair's_order": {"agree": 3, "disagree": 0}, "mean_difference": 1.26, "mean_absolute_difference_as_percent_of_the_mean_size": 53.2, "mean_absolute_difference_in_changes_between_members_as_percent_of_their_mean_size": 75.0}}}]}